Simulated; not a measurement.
{"formula": "Ba4RhSbO8", "space_group": "Cmmm", "property": "point defect", "of": {"defect": "W on Sb's site"}, "method": {"name": "HSE06 supercell at one k-point, with the atoms held where r²SCAN left them after a search in PBEsol, and corrected for its size", "program": "VASP 6.6.1, with our DFT code for the band gap and the permittivities, and pydefect 0.10.1 for the correction"}, "notes": ["Charges from +1 to −1 were calculated, in a supercell of 84 atoms whose images lie 11.5 Å apart. There, at one mean-value k-point, away from Γ, VASP relaxed ten defect structures with PBEsol, and then, with r²SCAN, the best at each charge that the defect held. A relaxation stops, often at its first step in the second functional, once it is predicted to gain under 4 meV more in the first or 8 meV in the second, and that gain is counted. One that runs out of steps may have up to 50 meV left. The size correction (after Kumagai and Oba) uses a static permittivity of 12.8 to 15.8 by axis.", "Only the nearest neighbours are listed, so longer bonds may be left out."], "caution": "Some of these results are doubtful; see the notes after them.", "values": {"host_band_gap_eV": 1.84, "stable_charges": [1, 0], "further_charges_may_be_stable": true, "transition_levels": [{"charges": "+1/0", "above_valence_band_eV": null, "below_conduction_band_eV": null}]}, "structure": {"cell": {"a": 5.76, "b": 13.321, "c": 5.76}, "sites": [["Ba", "4i", 0, 0.3535, 0], ["Ba", "4j", 0, 0.144, 0.5], ["Rh", "2a", 0, 0, 0], ["Sb", "2c", 0.5, 0, 0.5], ["O", "4i", 0, 0.158, 0], ["O", "4j", 0, 0.3509, 0.5], ["O", "8o", 0.2535, 0, 0.2576]], "relaxed_in": "r²SCAN", "starting_structure": "a guess, made by putting other elements into another crystal's structure, and relaxing or resizing it with learned potentials"}, "ground_state": {"method": "r²SCAN", "program": "our DFT code", "energy_above_hull_meV_per_atom": 0, "magnetic_order": "none"}, "notes_on_the_results": {"notes": ["VASP then ran HSE06 on two of the defect's structures and on the perfect cell, with the atoms held. Those are the states that were stable in r²SCAN or might become so, with any other spin that lay lowest in PBEsol but that neither of the two could hold, and the hybrid hasn't tested any other charge. The valence-band top is the perfect cell's highest level, moved by r²SCAN's step from its k-point to the true top, and the gap of 1.8 eV is HSE06's by our DFT code. These values leave out spin–orbit coupling, which narrows the ground state's gap by 0.02 eV.", "As the Fermi level rises through the gap, the defect's charge goes from +1 to 0. (+1/0) isn't settled: at a charge of 0, not every starting structure settled in the search for a distortion that traps its electron. It isn't known whether the defect can turn negative.", "Counting from the valence-band top, the study from r²SCAN's energies, in the same gap, has (+1/0) not settled.", "At a charge of +1, it has 6 O at 1.94 Å, where Sb had 6 O at 1.99 Å.", "In HSE06 some of the charge is in a band at a charge of 0, so that state is left out.", "Where W has a partly filled d or f shell, its levels are less sure, since its structures and spins come from semilocal functionals, and a hybrid too can misplace such a shell. At a charge of −1 the extra electrons spread widely from each of the search's usual starting structures that settled in PBEsol, whose conduction band lies too low. So four distorted starting structures were relaxed again at a k-point where that band lies 0.40 eV higher. None gave a settled structure with those electrons localised in the gap. A DX centre isn't ruled out.", "These further numbers aren't settled. A state at a charge of 0 isn't counted, since some of the charge is in a band. If it is counted, then by HSE06's own states, at +1 and 0, (+1/0) lies 0.06 eV below the conduction-band bottom. The energy of so spread an electron depends on the cell. At its one k-point, the perfect crystal's lowest empty level lies 0.23 eV above the conduction-band bottom, and the electron gains up to 0.10 eV by exchange with itself.", "The remaining notes are on the crystal's structure and ground state.", "In our tests on compounds of Rh, Ir, Pd, Pt or Au with oxygen or a halogen, so narrow a gap in r²SCAN was typically 45 to 65% narrower than HSE06's, which may itself be too wide."], "on_the_method": {"known_error": "Twenty donors' levels were 0.13 eV from measured ones on average, but the eight deeper than 0.1 eV were 0.3 off and the worst 1.2."}}, "run_times": {"this_property": ["Our DFT code, r²SCAN single point (14 atoms, 48 k-points): 5 s on 4 vCPUs (AMD EPYC).", "Our DFT code, HSE06 single point with band energies (14 atoms, 90 k-points, bands at 4 k-points): 2.3 min on 16 vCPUs (Intel Xeon).", "Our DFT code, r²SCAN single point with band energies (14 atoms, 90 k-points, bands at 4 k-points): 10 s on 4 vCPUs (AMD EPYC).", "Our DFT code, r²SCAN DFPT Γ-point phonons, permittivity and Born charges with their ground state (14 atoms, 200 k-points, further k-points of its own for the field's response): 98 s on 16 vCPUs (AMD EPYC).", "pydefect, finite-size charge corrections, 10 runs: 1 to 2 s each on 4 vCPUs, summing to 18 s.", "Its runs, timed or not, include those on the perfect crystal, and the semilocal search for the defect's structures."]}}